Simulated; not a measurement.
{"formula": "Si", "crystal": "Si", "space_group": "Fd-3m", "property": "how much a point defect lowers the lattice thermal conductivity", "of": {"defect": "Gd on Si's site", "site": "8a (0.125, 0.125, 0.125)", "charge": 1, "unpaired_electrons": 0, "guest's_distance_from_that_site_in_r²SCAN_Å": 0.9, "masses_amu": {"Gd": 157.2, "Si": 28.1}, "1e20_per_cm3_as_percent_of_the_atoms": 0.2}, "series": ["Defects on Si's site in Si, at a charge of +1, as scatterers of heat", "Gd on Si's site in Si, at each charge, as a scatterer of heat", "Gd on Si's site in different crystals, at a charge of +1, as a scatterer of heat"], "method": {"programs": "VASP 6.6.1 for the forces, phono3py 4.13 for three-phonon scattering and the Boltzmann equation, FourPhonon 1.3 for four-phonon scattering, and our own scripts for the sum over the three lowest branches, isotope scattering (by Tamura's formula), relaxations, force constants and T-matrix", "steps": ["The defect's spin and starting structure were taken from a separate search of ours in VASP, among several structures. By that search's energies in r²SCAN, set against HSE06's band edges, this is its stable charge for Fermi levels from 0 to 0.52 eV above the valence-band top, in a gap of 1.14 eV.", "It was relaxed in r²SCAN in supercells of 64 and 216 sites, and from r²SCAN's structure in HSE06 and in PBEsol in 64, each at that method's own lattice constants, in a uniform background charge. Since one k-point can distort a defect in the small supercell, r²SCAN relaxed it there with 4 symmetric ones, and the force that one alone then leaves was taken out of the other two methods' relaxations. Its distances and stretching constants are given for the large supercell in r²SCAN, and for the small one in the other two.", "In each of those, force constants were calculated for the guest and its first neighbours, and for any far-moved or spin-bearing atoms and their neighbours, by moves of ±0.02 Å, with symmetry used for equivalent atoms. In r²SCAN's small supercell that was done for the nearest 19 atoms, out to about the second neighbours, and every method takes the outer ones' part from there. HSE06 and PBEsol take the change from the small supercell to the large one from r²SCAN. Further out, to about 11 Å, the change in the force constants comes from the defect's strain and the pure crystal's third-order constants.", "Each phonon's rate of scattering is the T-matrix's, which holds to all orders for one defect in an endless crystal (after Mingo and others, 2010). It's averaged over the defect's orientations, multiplied by the concentration, and added to the phonon's other rates. A rate that is given for a frequency is a weighted mean over the phonons within about 12% of it, each scaled to it as the fourth power (or within about 20% and as the square, for the pure crystal's). So near a sharp resonance it can be far from the rate at that very frequency. Mass and bonds interfere, so their separate parts don't add up to the whole. A resonance here is a frequency at which one scattering channel's phase shift rises through an odd multiple of π/2, where that channel scatters as strongly as it can. It may be sharp or very broad, and is counted only if the shift goes on by at least 0.1π before it falls back. The shifts are found with the crystal's spectrum smoothed over about 0.2% of its highest frequency, so a resonance that needs a sharper feature of that spectrum, such as a flat band's edge, isn't counted. In 200 tests on coarser grids of frequencies and wavevectors, 96% gave the same result within 3%. In the others the lowest resonance moved by up to 60%, or was found on only one grid.", "The pure crystal was relaxed in each method, at 0 K and with no thermal expansion. HSE06's was relaxed in r²SCAN with the hybrid's change in the forces and stress added, as found in a supercell of 64 atoms.", "Its harmonic force constants come from moving each atom by ±0.02 Å, in r²SCAN in a supercell of 216 atoms. HSE06's and PBEsol's are those, plus the method's own difference from r²SCAN in 64 atoms. Each supercell has one k-point, away from Γ, and a cutoff of 420 eV.", "Its third- and fourth-order constants were fitted to the forces in small, randomly shaken supercells, in r²SCAN and in PBEsol. HSE06 has no fit of its own. It takes r²SCAN's, with the third order multiplied by 1.02, the ratio of the two methods' cubic forces in one shaken supercell.", "The conductivity is the lattice's alone, with three-phonon, four-phonon and natural isotope scattering, and is a mean over directions unless one is named. Relaxation times were summed over a mesh of 29,791 wavevectors, except in the three lowest branches, which our own script summed over 6,000 distinct ones that crowd towards Γ. There the three- and four-phonon rates are interpolated, with the three-phonon ones near Γ calculated on meshes two and four times as fine. For longer waves than were calculated, both are taken to fall as the square of the frequency. What the full solution of the Boltzmann equation adds to the relaxation times' result was taken from a mesh of 9,261 wavevectors, and the tunnelling between branches was added."], "known_error": "This method missed our pass mark against measurements at 300 K. For 11 impurities that give few free carriers, r²SCAN's added thermal resistivity is typically off by a factor of 1.6, either way, where the mark was 1.5. The worst three are off by 2.5 to 3, and the conductivity itself typically by 22%. Of 21 pairs of their samples that differ clearly, 15 are in the right order. A twelfth impurity gave no result. It's much worse for dopants that give free carriers. For five in Si, 3C-SiC and GaN, the measured added resistivity is typically four times r²SCAN's, and can be far more, probably because the carriers' own scattering is left out. So these values aren't those of a crystal with that many free carriers. The change in the force constants is cut off beyond the nearest atoms, in every method alike. Against r²SCAN's own forces for a frozen sound wave, on ten dopants, that put the bonds' part of the scattering off by about 10% in the middle of the acoustic band, and by a typical factor of 1.5 (2.7 at worst) at the lowest frequencies tested, either way. Against published calculations of 12 defects, r²SCAN's added resistivity is within 40% for nine. For three shallow dopants it's about two to four times smaller than theirs, which we haven't explained."}, "results": {"r²SCAN": {"mean_conductivity_at_300_K_without_free_carriers_W_per_m_K": {"pure": 159, "1e17 per cm³": 156, "1e18 per cm³": 143, "1e19 per cm³": 103, "1e20 per cm³": 41.2, "1e21 per cm³": 11.3}, "defects_per_cm3_that_lower_it_by": {"a tenth": 1e+18, "half": 2.3e+19}, "with_1e20_defects_per_cm3": {"fall_at_300_K_percent": 74, "added_thermal_resistivity_at_300_K_m_K_per_kW": 18, "conductivity_at_300_K_with_part_of_the_scattering_W_per_m_K": {"the change of mass alone": 61.4, "the change of the bonds alone": 65.2}, "other_conductivities_W_per_m_K": {"at 200 K": {"pure": 285, "with_defects": 53.0}, "at 400 K": {"pure": 110, "with_defects": 35.1}, "at 600 K": {"pure": 67.1, "with_defects": 27.4}, "with boundaries that limit free paths to 20 nm, at 300 K": {"pure": 17.9, "with_defects": 11.5}, "with boundaries that limit free paths to 100 nm, at 300 K": {"pure": 46.2, "with_defects": 19.3}, "with boundaries that limit free paths to 1000 nm, at 300 K": {"pure": 95.0, "with_defects": 25.3}}, "below_which_half_of_the_heat_is_carried_by_relaxation_times_at_300_K": {"frequency_THz": {"pure": 3.1}, "free_path_nm": {"pure": 370}}, "mean_scattering_rates_of_phonons_at_300_K_per_ns": {"1 THz": {"by_their_mass_alone": 0.71, "in_the_pure_crystal": 0.95}, "1.5 THz": {"by_their_mass_alone": 5.6, "in_the_pure_crystal": 2.5}, "2 THz": {"by_their_mass_alone": 42, "in_the_pure_crystal": 5.5}, "3 THz": {"in_the_pure_crystal": 14}, "4 THz": {"by_their_mass_alone": 82, "in_the_pure_crystal": 41}, "6 THz": {"by_their_mass_alone": 69, "in_the_pure_crystal": 53}}}, "lowest_resonance": {"frequency_THz": 1.3}, "the_guest's_neighbours": [{"to": "2 Si", "distance_Å": 2.69, "stretching_constant_eV_per_Å2": 6.6}, {"to": "2 Si", "distance_Å": 2.87, "stretching_constant_eV_per_Å2": 4.8}], "Si's_neighbours_in_the_pure_crystal": [{"to": "4 Si", "distance_Å": 2.36, "stretching_constant_eV_per_Å2": 7.8}], "principal_stiffnesses_against_moving_that_atom_alone_eV_per_Å2": {"Gd": [4.2, 7.6, 14.5], "Si in the pure crystal": [13.8, 13.8, 13.8]}}, "HSE06": {"mean_conductivity_at_300_K_without_free_carriers_W_per_m_K": {"pure": 167, "1e17 per cm³": 164, "1e18 per cm³": 149, "1e19 per cm³": 106, "1e20 per cm³": 42.5, "1e21 per cm³": 11.7}, "defects_per_cm3_that_lower_it_by": {"a tenth": 8.8e+17, "half": 2.2e+19}, "with_1e20_defects_per_cm3": {"fall_at_300_K_percent": 75, "added_thermal_resistivity_at_300_K_m_K_per_kW": 18, "conductivity_at_300_K_with_part_of_the_scattering_W_per_m_K": {"the change of mass alone": 63.7, "the change of the bonds alone": 68.4}, "other_conductivities_W_per_m_K": {"at 200 K": {"pure": 302, "with_defects": 55.1}, "at 400 K": {"pure": 116, "with_defects": 36.1}, "at 600 K": {"pure": 70.9, "with_defects": 28.2}, "with boundaries that limit free paths to 20 nm, at 300 K": {"pure": 18.1, "with_defects": 11.5}, "with boundaries that limit free paths to 100 nm, at 300 K": {"pure": 46.6, "with_defects": 19.0}, "with boundaries that limit free paths to 1000 nm, at 300 K": {"pure": 97.0, "with_defects": 24.9}}, "below_which_half_of_the_heat_is_carried_by_relaxation_times_at_300_K": {"frequency_THz": {"pure": 3.0}, "free_path_nm": {"pure": 440}}, "mean_scattering_rates_of_phonons_at_300_K_per_ns": {"1 THz": {"by_their_mass_alone": 0.7, "in_the_pure_crystal": 0.88}, "1.5 THz": {"by_their_mass_alone": 5.5, "in_the_pure_crystal": 2.3}, "2 THz": {"by_their_mass_alone": 41, "in_the_pure_crystal": 5.0}, "3 THz": {"in_the_pure_crystal": 13}, "4 THz": {"by_their_mass_alone": 81, "in_the_pure_crystal": 39}, "6 THz": {"by_their_mass_alone": 69, "in_the_pure_crystal": 56}}}, "lowest_resonance": {"frequency_THz": 1.4}, "the_guest's_neighbours": [{"to": "2 Si", "distance_Å": 2.68, "stretching_constant_eV_per_Å2": 6.6}, {"to": "2 Si", "distance_Å": 2.87, "stretching_constant_eV_per_Å2": 4.8}], "Si's_neighbours_in_the_pure_crystal": [{"to": "4 Si", "distance_Å": 2.35, "stretching_constant_eV_per_Å2": 8.1}], "principal_stiffnesses_against_moving_that_atom_alone_eV_per_Å2": {"Gd": [4.4, 7.8, 14.3], "Si in the pure crystal": [14.3, 14.3, 14.3]}}, "PBEsol": {"no_result": "Relaxed in PBEsol with one k-point, it left r²SCAN's structure, so it was relaxed again with 4 symmetric ones. Its force constants, which have one k-point, then leave a distortion unstable, along which it gains under 1 meV with the symmetric ones. So that is probably the single k-point's doing, and no harmonic scattering rates can be given."}}, "structure": {"host": {"cell_in_Å": {"r²SCAN": {"a": 5.44}, "HSE06": {"a": 5.432}, "PBEsol": {"a": 5.436}}, "sites_in_r²SCAN": [["Si", "8a", 0.125, 0.125, 0.125]], "origin_choice": 2, "starting_structure": "a measured one from the Crystallography Open Database"}, "the_guest's_place_in_r²SCAN_as_fractions_of_the_cell": [0.125, 0.125, 0.291], "nearby_atoms_in_r²SCAN_in_Å_from_the_guest_with_x_along_a_and_y_in_the_plane_of_a_and_b": [["Gd", 0.0, 0.0, 0.0], ["Si", 1.83, -1.83, 0.75], ["Si", -1.83, 1.83, 0.75], ["Si", 1.32, 1.32, -2.19], ["Si", -1.32, -1.32, -2.19], ["Si", 0.01, 2.79, 1.84], ["Si", -2.79, -0.01, 1.84], ["Si", -0.01, -2.79, 1.84], ["Si", 2.79, 0.01, 1.84], ["Si", 1.34, 1.34, 3.17], ["Si", -1.34, -1.34, 3.17], ["Si", -2.72, -2.72, -0.94], ["Si", 2.72, 2.72, -0.94], ["Si", -2.85, 2.85, -1.02], ["Si", 2.85, -2.85, -1.02]]}, "notes": {"on all the methods": ["These values are for this defect alone, spread at random, with no clusters or precipitates. The higher concentrations may be far more than the crystal can dissolve.", "A charged defect comes with free carriers or with other defects that balance its charge, and their own scattering is left out, as is any heat that carriers conduct. For a shallow dopant, the free carriers can scatter more than the dopant does.", "The 4f electrons of Gd are held in the core, as many as Gd³⁺ has.", "In r²SCAN the guest has moved 0.9 Å off the site of the Si that it replaces, so it isn't a plain substitution.", "Spin–orbit coupling is left out.", "In r²SCAN, the added resistivity at 1e20 per cm³ changes by 3.1% without the finest mesh of wavevectors, by relaxation times, and by 0.92% if the second neighbours' own force constants come from the strain alone.", "In the small supercell, one k-point leaves a force of up to 0.24 eV/Å in r²SCAN on the structure that was relaxed with several. So the defect feels its periodic images strongly there, and the other methods' differences from r²SCAN are less sure.", "The pure crystal's own force constants and scattering rates were calculated once beforehand, in 83 core-hours, which the runs below leave out.", "VASP prints its BRMIX warning once in a charged cell's first, rough run, since that starts from neutral atoms' density. That one is harmless."], "on r²SCAN": ["Left free, it lost some of the symmetry of r²SCAN's structure in the small supercell, but gained only 2 meV by that. The single k-point lacks that symmetry too and is the likely cause, so it was relaxed again with the symmetry held, and that is the structure used."], "on HSE06": ["Left free, it lost some of the symmetry of r²SCAN's structure in the small supercell, but gained under 1 meV by that. The single k-point lacks that symmetry too and is the likely cause, so it was relaxed again with the symmetry held, and that is the structure used."]}, "run_times": ["r²SCAN relaxation in VASP, 3 runs (64 to 216 atoms): 455 to 1,166 s each on 32 vCPUs (AMD EPYC, Intel Xeon).", "r²SCAN relaxation in VASP (64 atoms): 52 s on 16 vCPUs (AMD EPYC).", "r²SCAN force constants in VASP (64 atoms): 1,042 s on 16 vCPUs (AMD EPYC).", "the change in the force constants, and the supercell's stability, 5 runs: 1 to 2 s each on 4 vCPUs (AMD EPYC, Intel Xeon).", "r²SCAN force constants in VASP, 5 runs (216 atoms): 769 to 1,470 s each on 32 vCPUs (AMD EPYC, Intel Xeon).", "the change in the force constants, matched between the supercells, 2 runs: 1 to 2 s each on 4 vCPUs (Intel Xeon).", "the T-matrix, and the Boltzmann equation in phono3py, 2 runs: 265 to 310 s each on 16 vCPUs (AMD EPYC, Intel Xeon).", "the scattering's phase shifts, for any resonances, 2 runs: 67 to 83 s each on 16 vCPUs (AMD EPYC, Intel Xeon).", "HSE06 relaxation in VASP, 2 runs (64 atoms): 291 to 564 s each on 16 vCPUs (AMD EPYC, Intel Xeon).", "HSE06 force constants in VASP, 2 runs (64 atoms): 694 to 2,010 s each on 16 vCPUs (AMD EPYC, Intel Xeon).", "PBEsol relaxation in VASP, 5 runs (64 atoms): 22 to 285 s each on 16 vCPUs (AMD EPYC, Intel Xeon).", "PBEsol force constants in VASP, 2 runs (64 atoms): 396 to 851 s each on 16 vCPUs (AMD EPYC).", "PBEsol relaxation in VASP, 4 runs (64 atoms): 108 to 435 s each on 32 vCPUs (AMD EPYC, Intel Xeon)."]}